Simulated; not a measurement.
{"formula": "HfMn", "space_group": "Fd-3m", "property": "magnetic moments under pressure", "method": {"name": "r²SCAN, from cells of slightly less and more volume with the shape and atoms relaxed, at 0 K", "program": "dft", "known_error": "In our tests of r²SCAN on three strongly magnetic metals, the net moment's fall with pressure was within 12% of the measured one in two of them, but three times too small in YFe₂, and in 29 crystals whose d ln m/d ln V was 1 or more, another meta-GGA found no magnetic order in half, and typically differed by a factor of two in the rest."}, "notes": ["r²SCAN can give V, Cr or Mn moments that are too large, or that the real metal lacks, and may then make it far too soft. In one test, on ten metals in which a third or more of the atoms were of those elements and had at least 1 μB, three bulk moduli were 24 to 43% below the measured ones, and the rest within 18%.", "The values leave out spin–orbit coupling.", "The remaining notes are on the crystal's structure and ground state.", "r²SCAN can give a metal moments that are too large, or that the real one lacks, and can choose the wrong order.", "r²SCAN's large moments on Mn made several metals' volumes over 5% too large in our tests."], "caution": "The crystal's structure or ground state is in some doubt; see the notes after the results.", "values": {"log_moment_slope_with_log_volume": 1.53, "hydrostatic_bulk_modulus_GPa": 97.7}, "structure": {"origin_choice": 2, "cell": {"a": 11.902}, "sites": [["Hf", "48f", 0.4314, 0.125, 0.125], ["Mn", "16c", 0, 0, 0], ["Mn", "32e", 0.2065, 0.2065, 0.2065]], "relaxed_in": "r²SCAN", "starting_structure": "a calculated one from the Materials Project"}, "ground_state": {"method": "r²SCAN", "program": "dft", "energy_above_hull_meV_per_atom": 13, "magnetic_order": "ferrimagnetic", "kind_of_order_is_decided_in_this_method": false}, "notes_on_the_results": {"notes": ["With 2% less and more volume (steps of 0.02 in ln V), and the shape and atoms relaxed, in the same magnetic order, the pressure changes by +2.03 and −1.88 GPa, which is a bulk modulus of 97.7 GPa.", "The integral of the spin density's size, which is 1.83 μB per atom, changes by −3.14% when squeezed and by +2.97% when stretched, so d ln m/d ln V is 1.53. The net moment changes by +0.001 and 0.000 μB per formula unit.", "The remaining notes are on the crystal's structure and ground state.", "The magnetic order is undecided, since the lowest states are too close to rank with confidence.", "In its magnetic order, a distortion strains the crystal by up to 0.6% and shifts atoms by up to 0.08 Å, which is averaged out in the structure that is given."]}, "run_times": {"this_property": ["r²SCAN relaxation in a fixed cell, 5 runs (24 atoms, 6×6×6 k-mesh, spin-polarised): from 44 s (1 step) to 3.9 min (5 steps) on 16 vCPUs, summing to 12 min."]}}